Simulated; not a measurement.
{"formula": "Hf4SiTe5", "space_group": "C2/m", "property": "orbital make-up of the electronic states", "method": {"name": "r²SCAN+rVV10, with Löwdin's projections of the states", "program": "our DFT code", "known_error": "In our tests on 61 crystals, our DFT code and VASP agreed within 0.05 eV on a centre and 1 point on a share nine times in ten, but another choice of orbitals often changes a share by 10 to 60% of itself, and typically moves a centre by 0.1 eV, or by 0.3 for an early metal's d and 0.7 for a metal's p."}, "notes": ["Our DFT code projects the states on free atoms' orbitals, made orthogonal by Löwdin's method, and our own script averages over energy, so counts and shares are approximate.", "A shell's centre is the mean energy of the middle 80% of its filled states, over all its element's atoms, and its marks are the means around their 10% and 90% points. Its count includes its share of the bonds, so a formally empty shell has one too.", "Energies are from the Fermi level, and states are counted down to −17 eV. A shell may have gaps between its marks, so its centre is a mean and needn't be a level. Weight in a distant band can pull a mark far out, and the centre too.", "Densities of states are of both spins, and are converged to about 5%, except beside narrow peaks and in dips. Those at the Fermi level are averaged over about 0.1 eV, so beside a steep edge they take in its tail.", "The rest of the states lies in shells that aren't named, such as most elements' outer s, or in no orbital, as between the atoms. Most metals' empty p shells aren't projected on, so their neighbours' counts and shares take in part of that weight.", "These states are calculated without spin–orbit coupling, which would split Hf 5d and Te 5p."], "values": {"filled_shells": {"Hf 5d": {"electrons_per_atom": 3.0, "centre_eV": null, "lower_mark_eV": null, "upper_mark_eV": -0.6}, "Si 3p": {"electrons_per_atom": 3.2, "centre_eV": -3.06, "lower_mark_eV": -5.1, "upper_mark_eV": -1.7}, "Te 5s": {"electrons_per_atom": 1.7, "centre_eV": -11.46, "lower_mark_eV": -12.3, "upper_mark_eV": -8.4}, "Te 5p": {"electrons_per_atom": 4.4, "centre_eV": -3.04, "lower_mark_eV": -5.0, "upper_mark_eV": -1.2}}, "states_at_the_fermi_level_per_eV_per_atom": 0.4, "mean_states_per_eV_per_atom_in_ranges_from_the_fermi_level": {"−1.5 to 0 eV": 0.39, "−0.3 to 0 eV": 0.38, "0 to 0.3 eV": 0.33, "0 to 1.5 eV": 0.35}, "shares_at_the_fermi_level_percent": {"Hf 5d": 68, "Te 5p": 25, "Si 3p": 2, "the rest": 5}, "states_at_the_fermi_level_per_eV_per_atom_of_its_element": {"Hf 5d": 0.68, "Si 3p": 0.073, "Te 5s": 0.004, "Te 5p": 0.19}}, "structure": {"cell": {"a": 17.376, "b": 3.884, "c": 8.018, "beta": 102.21}, "sites": [["Hf", "4i", 0.1537, 0, 0.0738], ["Hf", "4i", 0.5003, 0, 0.2243], ["Si", "2a", 0, 0, 0], ["Te", "2c", 0, 0, 0.5], ["Te", "4i", 0.3295, 0, 0.1838], ["Te", "4i", 0.3332, 0, 0.6612]], "relaxed_in": "r²SCAN+rVV10", "starting_structure": "a calculated one from the Alexandria database"}, "ground_state": {"method": "r²SCAN+rVV10", "program": "our DFT code", "energy_above_hull_meV_per_atom": 74, "magnetic_order": "none"}, "notes_on_the_results": {"notes": ["Part of Hf 5d lies far down, among the s bands, which pull its lower mark down to −8.0 eV, and can pull its centre too, which comes out at −2.96 eV, so neither is given as a value.", "Within 1.5 eV of the Fermi level the density of states, per eV and atom and averaged over about 0.1 eV, is highest (0.62) at the upper end of that range. Within 1.5 eV of the Fermi level it is lowest (0.27) at +1.00 eV."]}, "run_times": {"this_property": ["Our DFT code, r²SCAN+rVV10 single point with density of states (10 atoms, 405 k-points, 2,601-point k-mesh for the density of states): 4.3 min on 16 vCPUs (Intel Xeon)."]}}